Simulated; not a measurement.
{"formula": "VFeIr2", "space_group": "P4/mmm", "property": "Mössbauer parameters", "of": {"nucleus": "193Ir"}, "method": {"name": "r²SCAN", "program": "dft", "known_error": "These runs use the DFT code's usual PAW data, as the ground state did."}, "notes": ["The hyperfine field rests on the calculated magnetic order, leaves out its orbital and dipolar parts, which can be as large, and isn't given as a value. It has hardly been tested at this nucleus, and may be several times off.", "Spin–orbit coupling is left out, which can move the gradients at and beside Ir. In our tests it moved some heavy elements' by next to nothing, and Bi's in Bi₂Se₃ by over half.", "The gradients are those of the magnetic state, whose order, uneven filling of the orbitals or slight distortion can give a site a gradient or an asymmetry that the structure's symmetry forbids.", "The remaining notes are on the crystal's structure and ground state.", "r²SCAN puts the magnetic metals Cr, Fe and Co too low in energy beside many of their compounds, so one that has been made can seem unstable, most of all where that element is among its competing phases.", "r²SCAN can give a metal moments that are too large, or that the real one lacks, and can choose the wrong order."], "caution": "The crystal's structure or ground state is in some doubt; see the notes after the results.", "values": {"sites": {"Ir": {"isomer_shift_mm_per_s": 0.97, "quadrupole_splitting_mm_per_s": 1.68, "Vzz_1e21_V_per_m2": 10.6, "asymmetry": 0.38, "Vzz_axis": "along c", "contact_hyperfine_field_T": null}}}, "structure": {"cell": {"a": 3.836, "c": 3.637}, "sites": [["V", "1a", 0, 0, 0], ["Fe", "1c", 0.5, 0.5, 0], ["Ir", "2e", 0, 0.5, 0.5]], "relaxed_in": "r²SCAN", "starting_structure": "a calculated one from the Alexandria database"}, "ground_state": {"method": "r²SCAN", "program": "dft", "energy_above_hull_meV_per_atom": 42, "magnetic_order": "ferrimagnetic", "kind_of_order_is_decided_in_this_method": false}, "notes_on_the_results": {"notes": ["The parameters are for atoms at rest. Velocities are for the γ ray of 73 keV. The splitting has the sign of eQVzz, for the ground level's tabulated quadrupole moment Q of +751 mb (Stone, IAEA, INDC(NDS)-0833, 2021).", "At Ir the calculation gives a contact hyperfine field of −30.0 T, counted as positive along the crystal's net spin moment.", "By Löwdin's projections in the DFT code, Ir's d orbitals hold 8.01 electrons, and dxy + dx²−y² − (dxz + dyz)/2 − dz² is −0.08, with z along the axis of Vzz. These counts move charge from anions to cations, so they compare only between sites with like neighbours, and to about 0.03 electron. A positive imbalance makes Vzz more positive, but uneven p orbitals, which aren't counted, often outweigh it.", "The isomer shift is against Ir metal, from the density at the nucleus by a straight line that is fitted to the measured shifts of 7 sites. So few sites make the known error itself unsure, and five of them are complex ions, which we calculated in salts of our own choice.", "The remaining notes are on the crystal's structure and ground state.", "The magnetic order is undecided, since the lowest states are too close to rank with confidence."]}, "run_times": {"this_property": ["r²SCAN single point with electric field gradients (4 atoms, 18,522 k-points, spin-polarised): 1.9 min on 16 vCPUs (Intel Xeon).", "r²SCAN single point with electric field gradients on a coarser k-mesh as a check (4 atoms, 7,200 k-points, spin-polarised): 96 s on 4 vCPUs (Intel Xeon).", "r²SCAN single point (4 atoms, 3,920 k-points, spin-polarised): 64 s on 4 vCPUs (AMD EPYC).", "Together these used 41 vCPU-minutes."]}}